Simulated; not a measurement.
{"formula": "C8H17B10NO", "space_group": "P2_1", "property": "band gap under pressure", "method": {"name": "r²SCAN+rVV10, from cells of slightly less and more volume with the shape and atoms relaxed, at 0 K", "program": "dft", "known_error": "In our tests of r²SCAN on nine mostly stiff crystals without moments, the gap's dE/d ln V was on average 1.0 eV from the measured one and its dE/dP 7 meV per GPa, though a soft crystal's error per GPa can be many times that."}, "notes": ["Its molecules, chains or layers are only weakly bound to one another, so the modulus, and any slope per GPa, is rough.", "The remaining notes are on the crystal's structure and ground state.", "In a crystal of molecules, the gap in r²SCAN+rVV10 was typically 35 to 45% narrower than by G₀W₀ in our tests."], "structure": {"cell": {"a": 10.145, "b": 6.714, "c": 10.134, "beta": 105.16}, "sites": [["C", "2a", 0.0011, 0, 0.1188], ["C", "2a", 0.1099, 0.9465, 0.2527], ["C", "2a", 0.14, 0.4259, 0.8825], ["C", "2a", 0.234, 0.5563, 0.8509], ["C", "2a", 0.2947, 0.1692, 0.9151], ["C", "2a", 0.316, 0.7279, 0.3867], ["C", "2a", 0.3627, 0.4863, 0.8507], ["C", "2a", 0.394, 0.2879, 0.8833], ["H", "2a", 0.0037, 0.6625, 0.8834], ["H", "2a", 0.0544, 0.3246, 0.6185], ["H", "2a", 0.0431, 0.2381, 0.372], ["H", "2a", 0.0783, 0.0481, 0.9657], ["H", "2a", 0.1044, 0.5667, 0.233], ["H", "2a", 0.1529, 0.9885, 0.6397], ["H", "2a", 0.193, 0.5599, 0.5404], ["H", "2a", 0.2048, 0.7096, 0.8249], ["H", "2a", 0.2516, 0.2385, 0.2182], ["H", "2a", 0.2882, 0.8124, 0.1375], ["H", "2a", 0.3151, 0.0136, 0.9426], ["H", "2a", 0.3482, 0.2539, 0.5358], ["H", "2a", 0.381, 0.6005, 0.3854], ["H", "2a", 0.4358, 0.8227, 0.6283], ["H", "2a", 0.437, 0.5845, 0.8247], ["H", "2a", 0.4926, 0.2257, 0.8836], ["H", "2a", 0.4988, 0.9746, 0.3778], ["B", "2a", 0.062, 0.8571, 0.3918], ["B", "2a", 0.1214, 0.104, 0.3874], ["B", "2a", 0.1493, 0.7063, 0.3003], ["B", "2a", 0.1824, 0.9564, 0.5358], ["B", "2a", 0.2004, 0.7091, 0.481], ["B", "2a", 0.2467, 0.1059, 0.2941], ["B", "2a", 0.2641, 0.86, 0.2407], ["B", "2a", 0.2966, 0.1111, 0.4752], ["B", "2a", 0.3453, 0.8666, 0.5325], ["B", "2a", 0.3845, 0.9587, 0.3835], ["O", "2a", 0.0391, 0.9314, 0.0035], ["N", "2a", 0.1705, 0.2352, 0.9144]], "relaxed_in": "r²SCAN+rVV10", "starting_structure": "a measured one from the Crystallography Open Database"}, "values": {"gap_slope_with_pressure_meV_per_GPa": -152, "gap_slope_with_log_volume_eV": 1.62, "least_direct_gap_slope_with_log_volume_eV": 1.52, "hydrostatic_bulk_modulus_GPa": 10.7}, "ground_state": {"method": "r²SCAN+rVV10", "program": "dft", "energy_above_hull_meV_per_atom": 236, "band_gap_eV": 4.18, "magnetic_order": "none"}, "notes_on_the_results": {"notes": ["With 2% less and more volume (steps of 0.02 in ln V), and the shape and atoms relaxed, the pressure changes by +0.23 and −0.19 GPa, which is a bulk modulus of 10.7 GPa. Each 1% of volume changes a by 0.35%, b by 0.22% and c by 0.42%, and the angles too.", "The r²SCAN+rVV10 gap changes by −33 meV when squeezed and by +32 meV when stretched, so dE/d ln V is 1.62 eV and dE/dP is −151.6 meV per GPa.", "The least direct gap changes by −31 meV when squeezed and by +30 meV when stretched, so its dE/d ln V is 1.52 eV and its dE/dP is −142.3 meV per GPa."]}, "run_times": {"this_property": ["r²SCAN+rVV10 relaxation in a fixed cell, 9 runs (74 atoms, 54 k-points): from 36 s (5 steps) to 3.3 min (9 steps) on 16 vCPUs, summing to 18 min.", "r²SCAN+rVV10 single point with band energies, 3 runs (74 atoms, 18 k-points, bands at 28 k-points): 14 to 36 s each on 16 vCPUs, summing to 82 s.", "Together these used 5.1 vCPU-hours."]}}